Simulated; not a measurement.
{"series": "Ions by the loss of X from AsX2, in the gas", "what_changes": "the ligand X", "about": "These values are gathered from the members' own records, and the series may have further members that aren't given here. A pair of members is compared in the methods that have both. The methods disagree on it if two put it in opposite orders, each by more than any stated margin, and it's otherwise too close to tell if one is within that margin. Signs are counted likewise. A percentage is null where the mean size is within the margin. Agreement between methods doesn't show that they're right.", "quantities": [{"quantity": "the threshold at 0 K of dissociative attachment, with the electron on what is lost, in eV", "methods_and_checks": ["A threshold is the least energy that an electron has to bring for the parts at rest, with no barrier or resonance calculated, and a negative one means that the step gives out energy. Single points in PySCF, in a triple-zeta basis with diffuse functions (quadruple zeta for CCSD(T)), on ωB97X-D3(BJ) structures, with a shared spin–orbit shift and, unless the value is vertical, zero-point energy. A member may never have been made. Each ion has the lowest form that any start reached. Other isomers weren't searched for, and may lie lower. Thresholds of attachment aren't checked against measurements."], "members": [{"member": "e⁻ + AsH2 → AsH + H⁻ (X = H)", "ωB97M-V": 2.17, "PBE0-D3(BJ)": 2.29, "r²SCAN-D4": 2.26, "B2GP-PLYP-D3(BJ)": 2.34, "CCSD(T)": 2.17}, {"member": "e⁻ + AsMe2 → AsMe + CH3⁻ (X = Me)", "ωB97M-V": 2.51, "PBE0-D3(BJ)": 2.61, "r²SCAN-D4": 2.52, "B2GP-PLYP-D3(BJ)": 2.52, "CCSD(T)": 2.43}, {"member": "e⁻ + AsEt2 → AsEt + C2H5⁻ (X = Et)", "ωB97M-V": 2.68, "PBE0-D3(BJ)": 2.78, "r²SCAN-D4": 2.7, "B2GP-PLYP-D3(BJ)": 2.71, "CCSD(T)": 2.62}, {"member": "e⁻ + As(CF3)2 → As(CF3) + CF3⁻ (X = CF3, trifluoromethyl)", "ωB97M-V": 0.7, "PBE0-D3(BJ)": 0.88, "r²SCAN-D4": 0.87, "B2GP-PLYP-D3(BJ)": 0.72, "CCSD(T)": 0.65}, {"member": "e⁻ + As(vinyl)2 → As(vinyl) + C2H3⁻ (X = vinyl, vinyl)", "ωB97M-V": 2.38, "PBE0-D3(BJ)": 2.55, "r²SCAN-D4": 2.51, "B2GP-PLYP-D3(BJ)": 2.45, "CCSD(T)": 2.36}, {"member": "e⁻ + As(SiH3)2 → As(SiH3) + SiH3⁻ (X = SiH3, silyl)", "ωB97M-V": 1.24, "PBE0-D3(BJ)": 1.35, "r²SCAN-D4": 1.32, "B2GP-PLYP-D3(BJ)": 1.41, "CCSD(T)": 1.21}, {"member": "e⁻ + AsF2 → AsF + F⁻ (X = F)", "ωB97M-V": 1.25, "PBE0-D3(BJ)": 1.26, "r²SCAN-D4": 1.31, "B2GP-PLYP-D3(BJ)": 1.17, "CCSD(T)": 1.2}, {"member": "e⁻ + AsCl2 → AsCl + Cl⁻ (X = Cl)", "ωB97M-V": -0.41, "PBE0-D3(BJ)": -0.31, "r²SCAN-D4": -0.33, "B2GP-PLYP-D3(BJ)": -0.41, "CCSD(T)": -0.46}, {"member": "e⁻ + AsBr2 → AsBr + Br⁻ (X = Br)", "ωB97M-V": -0.71, "PBE0-D3(BJ)": -0.59, "r²SCAN-D4": -0.62, "B2GP-PLYP-D3(BJ)": -0.67, "CCSD(T)": -0.77}, {"member": "e⁻ + AsI2 → AsI + I⁻ (X = I)", "ωB97M-V": -1.05, "PBE0-D3(BJ)": -0.9, "r²SCAN-D4": -0.95, "B2GP-PLYP-D3(BJ)": -0.93, "CCSD(T)": -1.08}, {"member": "e⁻ + As(NH2)2 → As(NH2) + NH2⁻ (X = NH2, amido)", "note": "The singlet of As(NH2) lies too close to its triplet to be sure of its spin.", "ωB97M-V": 2.17, "PBE0-D3(BJ)": 2.25, "r²SCAN-D4": 2.18, "B2GP-PLYP-D3(BJ)": 2.14, "CCSD(T)": 2.07}, {"member": "e⁻ + As(NMe2)2 → As(NMe2) + NMe2⁻ (X = NMe2, dimethylamido)", "note": "The singlet of As(NMe2) lies too close to its triplet to be sure of its spin.", "ωB97M-V": 1.88, "PBE0-D3(BJ)": 1.87, "r²SCAN-D4": 1.76, "B2GP-PLYP-D3(BJ)": 1.88, "CCSD(T)": 1.87}, {"member": "e⁻ + As(OH)2 → As(OH) + OH⁻ (X = OH, hydroxo)", "ωB97M-V": 1.83, "PBE0-D3(BJ)": 1.88, "r²SCAN-D4": 1.87, "B2GP-PLYP-D3(BJ)": 1.76, "CCSD(T)": 1.74}, {"member": "e⁻ + As(OMe)2 → As(OMe) + OCH3⁻ (X = OMe, methoxo)", "ωB97M-V": 1.55, "PBE0-D3(BJ)": 1.5, "r²SCAN-D4": 1.48, "B2GP-PLYP-D3(BJ)": 1.54, "CCSD(T)": 1.52}, {"member": "e⁻ + As(OEt)2 → As(OEt) + OEt⁻ (X = OEt, ethoxo)", "ωB97M-V": 1.43, "PBE0-D3(BJ)": 1.39, "r²SCAN-D4": 1.35, "B2GP-PLYP-D3(BJ)": 1.41, "CCSD(T)": 1.41}, {"member": "e⁻ + As(SH)2 → As(SH) + SH⁻ (X = SH, sulfanyl)", "ωB97M-V": 0.27, "PBE0-D3(BJ)": 0.4, "r²SCAN-D4": 0.35, "B2GP-PLYP-D3(BJ)": 0.33, "CCSD(T)": 0.22}], "agreement": {"margin": 0.05, "all methods": {"on_each_member's_sign": {"agree": 16, "disagree": 0}, "on_each_pair's_order": {"agree": 114, "disagree": 1, "too_close_to_tell": 5}}, "PBE0-D3(BJ) against ωB97M-V": {"on_each_member's_sign": {"agree": 16, "disagree": 0}, "on_each_pair's_order": {"agree": 116, "disagree": 0, "too_close_to_tell": 4}, "mean_difference": 0.0825, "mean_absolute_difference_as_percent_of_the_mean_size": 6.3, "mean_absolute_difference_in_changes_between_members_as_percent_of_their_mean_size": 6.1}, "r²SCAN-D4 against ωB97M-V": {"on_each_member's_sign": {"agree": 16, "disagree": 0}, "on_each_pair's_order": {"agree": 114, "disagree": 0, "too_close_to_tell": 6}, "mean_difference": 0.0431, "mean_absolute_difference_as_percent_of_the_mean_size": 5.1, "mean_absolute_difference_in_changes_between_members_as_percent_of_their_mean_size": 6.6}, "B2GP-PLYP-D3(BJ) against ωB97M-V": {"on_each_member's_sign": {"agree": 16, "disagree": 0}, "on_each_pair's_order": {"agree": 116, "disagree": 0, "too_close_to_tell": 4}, "mean_difference": 0.03, "mean_absolute_difference_as_percent_of_the_mean_size": 3.7, "mean_absolute_difference_in_changes_between_members_as_percent_of_their_mean_size": 6.3}, "CCSD(T) against ωB97M-V": {"on_each_member's_sign": {"agree": 16, "disagree": 0}, "on_each_pair's_order": {"agree": 117, "disagree": 0, "too_close_to_tell": 3}, "mean_difference": -0.0456, "mean_absolute_difference_as_percent_of_the_mean_size": 3.0, "mean_absolute_difference_in_changes_between_members_as_percent_of_their_mean_size": 2.4}}}, {"quantity": "the threshold at 0 K of dissociative ionisation, in eV", "methods_and_checks": ["A threshold is the least energy that an electron has to bring for the parts at rest, with no barrier or resonance calculated, and a negative one means that the step gives out energy. Single points in PySCF, in a triple-zeta basis with diffuse functions (quadruple zeta for CCSD(T)), on ωB97X-D3(BJ) structures, with a shared spin–orbit shift and, unless the value is vertical, zero-point energy. A member may never have been made. Each ion has the lowest form that any start reached. Other isomers weren't searched for, and may lie lower. The check that follows covers only the members that are marked as within it. On 16 measured thresholds of dissociative ionisation (of halomethanes, three hydrides and three carbonyls), ωB97M-V is off by a mean of 0.25 eV (2.1%), which passes the limit of 3% that was set beforehand, as do its trends."], "members": [{"member": "e⁻ + AsH2 → AsH⁺ + H + 2 e⁻ (X = H)", "ωB97M-V": 12.36, "PBE0-D3(BJ)": 12.51, "r²SCAN-D4": 12.73, "B2GP-PLYP-D3(BJ)": 12.34, "CCSD(T)": 12.45}, {"member": "e⁻ + AsMe2 → AsMe⁺ + CH3 + 2 e⁻ (X = Me)", "ωB97M-V": 11.02, "PBE0-D3(BJ)": 11.14, "r²SCAN-D4": 11.1, "B2GP-PLYP-D3(BJ)": 11.02, "CCSD(T)": 11.09}, {"member": "e⁻ + AsEt2 → AsEt⁺ + C2H5 + 2 e⁻ (X = Et)", "ωB97M-V": 10.77, "PBE0-D3(BJ)": 10.83, "r²SCAN-D4": 10.78, "B2GP-PLYP-D3(BJ)": 10.78, "CCSD(T)": 10.89}, {"member": "e⁻ + As(CF3)2 → As(CF3)⁺ (rearranged) + CF3 + 2 e⁻ (X = CF3, trifluoromethyl)", "note": "As(CF3)⁺ has 1 stretched or broken C–F bond (2.64 Å) and 1 new As–F contact at a bonding distance (1.70 Å). So this value isn't comparable with an intact ion's.", "ωB97M-V": 11.09, "PBE0-D3(BJ)": 11.0, "r²SCAN-D4": 10.88, "B2GP-PLYP-D3(BJ)": 10.99, "CCSD(T)": 11.14}, {"member": "e⁻ + As(vinyl)2 → As(vinyl)⁺ + C2H3 + 2 e⁻ (X = vinyl, vinyl)", "ωB97M-V": 11.27, "PBE0-D3(BJ)": 11.37, "r²SCAN-D4": 11.36, "B2GP-PLYP-D3(BJ)": 11.23, "CCSD(T)": 11.34}, {"member": "e⁻ + As(SiH3)2 → As(SiH3)⁺ (rearranged) + SiH3 + 2 e⁻ (X = SiH3, silyl)", "note": "As(SiH3)⁺ has 1 new As–H contact at a bonding distance (1.62 Å). So this value isn't comparable with an intact ion's.", "ωB97M-V": 10.91, "PBE0-D3(BJ)": 10.94, "r²SCAN-D4": 10.9, "B2GP-PLYP-D3(BJ)": 10.93, "CCSD(T)": 10.96}, {"member": "e⁻ + AsF2 → AsF⁺ + F + 2 e⁻ (X = F)", "ωB97M-V": 13.81, "PBE0-D3(BJ)": 13.88, "r²SCAN-D4": 14.07, "B2GP-PLYP-D3(BJ)": 13.82, "CCSD(T)": 13.87}, {"member": "e⁻ + AsCl2 → AsCl⁺ + Cl + 2 e⁻ (X = Cl)", "ωB97M-V": 12.05, "PBE0-D3(BJ)": 12.2, "r²SCAN-D4": 12.29, "B2GP-PLYP-D3(BJ)": 12.01, "CCSD(T)": 12.02}, {"member": "e⁻ + AsBr2 → AsBr⁺ + Br + 2 e⁻ (X = Br)", "ωB97M-V": 11.21, "PBE0-D3(BJ)": 11.45, "r²SCAN-D4": 11.53, "B2GP-PLYP-D3(BJ)": 11.26, "CCSD(T)": 11.23}, {"member": "e⁻ + AsI2 → AsI⁺ + I + 2 e⁻ (X = I)", "ωB97M-V": 10.3, "PBE0-D3(BJ)": 10.53, "r²SCAN-D4": 10.54, "B2GP-PLYP-D3(BJ)": 10.34, "CCSD(T)": 10.24}, {"member": "e⁻ + As(NH2)2 → As(NH2)⁺ + NH2 + 2 e⁻ (X = NH2, amido)", "ωB97M-V": 10.28, "PBE0-D3(BJ)": 10.35, "r²SCAN-D4": 10.3, "B2GP-PLYP-D3(BJ)": 10.24, "CCSD(T)": 10.29}, {"member": "e⁻ + As(NMe2)2 → As(NMe2)⁺ + NMe2 + 2 e⁻ (X = NMe2, dimethylamido)", "note": "In the reference determinant of B2GP-PLYP-D3(BJ), As(NMe2)⁺ is a mixture of spins (⟨S²⟩ is 0.91, against 0.75 for a pure doublet), which makes B2GP-PLYP-D3(BJ) less sure.", "ωB97M-V": 9.16, "PBE0-D3(BJ)": 9.15, "r²SCAN-D4": 9.03, "B2GP-PLYP-D3(BJ)": 9.18, "CCSD(T)": 9.17}, {"member": "e⁻ + As(OH)2 → As(OH)⁺ + OH + 2 e⁻ (X = OH, hydroxo)", "ωB97M-V": 11.86, "PBE0-D3(BJ)": 11.94, "r²SCAN-D4": 12.01, "B2GP-PLYP-D3(BJ)": 11.87, "CCSD(T)": 11.93}, {"member": "e⁻ + As(OMe)2 → As(OMe)⁺ + OCH3 + 2 e⁻ (X = OMe, methoxo)", "ωB97M-V": 10.95, "PBE0-D3(BJ)": 10.94, "r²SCAN-D4": 10.94, "B2GP-PLYP-D3(BJ)": 10.97, "CCSD(T)": 11.05}, {"member": "e⁻ + As(OEt)2 → As(OEt)⁺ + OEt + 2 e⁻ (X = OEt, ethoxo)", "note": "OEt keeps 1 imaginary mode, of up to 64i cm⁻¹, which pushing the atoms that way didn't remove.", "ωB97M-V": 10.76, "PBE0-D3(BJ)": 10.73, "r²SCAN-D4": 10.72, "B2GP-PLYP-D3(BJ)": 10.79, "CCSD(T)": 10.91}, {"member": "e⁻ + As(SH)2 → As(SH)⁺ + SH + 2 e⁻ (X = SH, sulfanyl)", "ωB97M-V": 10.66, "PBE0-D3(BJ)": 10.81, "r²SCAN-D4": 10.8, "B2GP-PLYP-D3(BJ)": 10.64, "CCSD(T)": 10.64}], "agreement": {"margin": 0.05, "all methods": {"on_each_member's_sign": {"agree": 16, "disagree": 0}, "on_each_pair's_order": {"agree": 109, "disagree": 4, "too_close_to_tell": 7}}, "PBE0-D3(BJ) against ωB97M-V": {"on_each_member's_sign": {"agree": 16, "disagree": 0}, "on_each_pair's_order": {"agree": 113, "disagree": 3, "too_close_to_tell": 4}, "mean_difference": 0.0819, "mean_absolute_difference_as_percent_of_the_mean_size": 0.9, "mean_absolute_difference_in_changes_between_members_as_percent_of_their_mean_size": 9.6}, "r²SCAN-D4 against ωB97M-V": {"on_each_member's_sign": {"agree": 16, "disagree": 0}, "on_each_pair's_order": {"agree": 111, "disagree": 4, "too_close_to_tell": 5}, "mean_difference": 0.095, "mean_absolute_difference_as_percent_of_the_mean_size": 1.3, "mean_absolute_difference_in_changes_between_members_as_percent_of_their_mean_size": 17.2}, "B2GP-PLYP-D3(BJ) against ωB97M-V": {"on_each_member's_sign": {"agree": 16, "disagree": 0}, "on_each_pair's_order": {"agree": 113, "disagree": 0, "too_close_to_tell": 7}, "mean_difference": -0.00313, "mean_absolute_difference_as_percent_of_the_mean_size": 0.3, "mean_absolute_difference_in_changes_between_members_as_percent_of_their_mean_size": 3.8}, "CCSD(T) against ωB97M-V": {"on_each_member's_sign": {"agree": 16, "disagree": 0}, "on_each_pair's_order": {"agree": 114, "disagree": 0, "too_close_to_tell": 6}, "mean_difference": 0.0475, "mean_absolute_difference_as_percent_of_the_mean_size": 0.5, "mean_absolute_difference_in_changes_between_members_as_percent_of_their_mean_size": 5.9}}}, {"quantity": "the threshold at 0 K of dissociative attachment, with the electron on what remains, in eV", "methods_and_checks": ["A threshold is the least energy that an electron has to bring for the parts at rest, with no barrier or resonance calculated, and a negative one means that the step gives out energy. Single points in PySCF, in a triple-zeta basis with diffuse functions (quadruple zeta for CCSD(T)), on ωB97X-D3(BJ) structures, with a shared spin–orbit shift and, unless the value is vertical, zero-point energy. A member may never have been made. Each ion has the lowest form that any start reached. Other isomers weren't searched for, and may lie lower. Thresholds of attachment aren't checked against measurements."], "members": [{"member": "e⁻ + AsH2 → AsH⁻ + H (X = H)", "ωB97M-V": 1.89, "PBE0-D3(BJ)": 1.85, "r²SCAN-D4": 1.88, "B2GP-PLYP-D3(BJ)": 1.88, "CCSD(T)": 1.87}, {"member": "e⁻ + AsMe2 → AsMe⁻ + CH3 (X = Me)", "ωB97M-V": 1.84, "PBE0-D3(BJ)": 1.86, "r²SCAN-D4": 1.7, "B2GP-PLYP-D3(BJ)": 1.82, "CCSD(T)": 1.76}, {"member": "e⁻ + AsEt2 → AsEt⁻ + C2H5 (X = Et)", "ωB97M-V": 1.64, "PBE0-D3(BJ)": 1.64, "r²SCAN-D4": 1.47, "B2GP-PLYP-D3(BJ)": 1.63, "CCSD(T)": 1.59}, {"member": "e⁻ + As(CF3)2 → As(CF3)⁻ + CF3 (X = CF3, trifluoromethyl)", "ωB97M-V": 0.76, "PBE0-D3(BJ)": 0.69, "r²SCAN-D4": 0.64, "B2GP-PLYP-D3(BJ)": 0.68, "CCSD(T)": 0.68}, {"member": "e⁻ + As(vinyl)2 → As(vinyl)⁻ + C2H3 (X = vinyl, vinyl)", "ωB97M-V": 2.05, "PBE0-D3(BJ)": 2.04, "r²SCAN-D4": 1.89, "B2GP-PLYP-D3(BJ)": 2.03, "CCSD(T)": 1.98}, {"member": "e⁻ + As(SiH3)2 → As(SiH3)⁻ + SiH3 (X = SiH3, silyl)", "ωB97M-V": 1.12, "PBE0-D3(BJ)": 1.11, "r²SCAN-D4": 0.99, "B2GP-PLYP-D3(BJ)": 1.15, "CCSD(T)": 1.02}, {"member": "e⁻ + AsF2 → AsF⁻ + F (X = F)", "ωB97M-V": 3.55, "PBE0-D3(BJ)": 3.5, "r²SCAN-D4": 3.63, "B2GP-PLYP-D3(BJ)": 3.59, "CCSD(T)": 3.56}, {"member": "e⁻ + AsCl2 → AsCl⁻ + Cl (X = Cl)", "ωB97M-V": 1.86, "PBE0-D3(BJ)": 1.96, "r²SCAN-D4": 2.0, "B2GP-PLYP-D3(BJ)": 1.86, "CCSD(T)": 1.78}, {"member": "e⁻ + AsBr2 → AsBr⁻ + Br (X = Br)", "ωB97M-V": 1.12, "PBE0-D3(BJ)": 1.34, "r²SCAN-D4": 1.4, "B2GP-PLYP-D3(BJ)": 1.25, "CCSD(T)": 1.1}, {"member": "e⁻ + AsI2 → AsI⁻ + I (X = I)", "ωB97M-V": 0.35, "PBE0-D3(BJ)": 0.63, "r²SCAN-D4": 0.62, "B2GP-PLYP-D3(BJ)": 0.55, "CCSD(T)": 0.36}, {"member": "e⁻ + As(NH2)2 → As(NH2)⁻ + NH2 (X = NH2, amido)", "ωB97M-V": 2.13, "PBE0-D3(BJ)": 2.13, "r²SCAN-D4": 2.04, "B2GP-PLYP-D3(BJ)": 2.14, "CCSD(T)": 2.09}, {"member": "e⁻ + As(NMe2)2 → As(NMe2)⁻ + NMe2 (X = NMe2, dimethylamido)", "ωB97M-V": 1.49, "PBE0-D3(BJ)": 1.47, "r²SCAN-D4": 1.36, "B2GP-PLYP-D3(BJ)": 1.57, "CCSD(T)": 1.52}, {"member": "e⁻ + As(OH)2 → As(OH)⁻ + OH (X = OH, hydroxo)", "ωB97M-V": 2.74, "PBE0-D3(BJ)": 2.71, "r²SCAN-D4": 2.72, "B2GP-PLYP-D3(BJ)": 2.78, "CCSD(T)": 2.73}, {"member": "e⁻ + As(OMe)2 → As(OMe)⁻ + OCH3 (X = OMe, methoxo)", "ωB97M-V": 2.12, "PBE0-D3(BJ)": 2.04, "r²SCAN-D4": 2.02, "B2GP-PLYP-D3(BJ)": 2.24, "CCSD(T)": 2.19}, {"member": "e⁻ + As(OEt)2 → As(OEt)⁻ + OEt (X = OEt, ethoxo)", "note": "OEt keeps 1 imaginary mode, of up to 64i cm⁻¹, which pushing the atoms that way didn't remove.", "ωB97M-V": 2.09, "PBE0-D3(BJ)": 2.01, "r²SCAN-D4": 1.99, "B2GP-PLYP-D3(BJ)": 2.23, "CCSD(T)": 2.19}, {"member": "e⁻ + As(SH)2 → As(SH)⁻ + SH (X = SH, sulfanyl)", "ωB97M-V": 1.22, "PBE0-D3(BJ)": 1.31, "r²SCAN-D4": 1.27, "B2GP-PLYP-D3(BJ)": 1.25, "CCSD(T)": 1.16}], "agreement": {"margin": 0.05, "all methods": {"on_each_member's_sign": {"agree": 16, "disagree": 0}, "on_each_pair's_order": {"agree": 103, "disagree": 5, "too_close_to_tell": 12}}, "PBE0-D3(BJ) against ωB97M-V": {"on_each_member's_sign": {"agree": 16, "disagree": 0}, "on_each_pair's_order": {"agree": 109, "disagree": 0, "too_close_to_tell": 11}, "mean_difference": 0.02, "mean_absolute_difference_as_percent_of_the_mean_size": 3.9, "mean_absolute_difference_in_changes_between_members_as_percent_of_their_mean_size": 12.6}, "r²SCAN-D4 against ωB97M-V": {"on_each_member's_sign": {"agree": 16, "disagree": 0}, "on_each_pair's_order": {"agree": 104, "disagree": 2, "too_close_to_tell": 14}, "mean_difference": -0.0219, "mean_absolute_difference_as_percent_of_the_mean_size": 7.1, "mean_absolute_difference_in_changes_between_members_as_percent_of_their_mean_size": 18.7}, "B2GP-PLYP-D3(BJ) against ωB97M-V": {"on_each_member's_sign": {"agree": 16, "disagree": 0}, "on_each_pair's_order": {"agree": 111, "disagree": 0, "too_close_to_tell": 9}, "mean_difference": 0.0425, "mean_absolute_difference_as_percent_of_the_mean_size": 3.4, "mean_absolute_difference_in_changes_between_members_as_percent_of_their_mean_size": 9.7}, "CCSD(T) against ωB97M-V": {"on_each_member's_sign": {"agree": 16, "disagree": 0}, "on_each_pair's_order": {"agree": 112, "disagree": 0, "too_close_to_tell": 8}, "mean_difference": -0.0244, "mean_absolute_difference_as_percent_of_the_mean_size": 3.0, "mean_absolute_difference_in_changes_between_members_as_percent_of_their_mean_size": 7.6}}}]}